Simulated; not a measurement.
{"formula": "ScMnPd6", "space_group": "P4/mmm", "property": "electric field gradients and quadrupole couplings", "method": {"name": "r²SCAN", "program": "our DFT code", "known_error": "In our tests on 74 crystals, none a known magnet or with a U, 83 quadrupole couplings lay typically 10% from the measured ones, but small ones can be far off, and in four salts with nearly degenerate d orbitals Fe's Mössbauer splittings were mostly 1.6 to 3 times too large."}, "notes": ["The gradients are for atoms at rest. Vzz is the tensor's principal value of largest size. A coupling is the size of eQVzz/h, for the isotope's tabulated quadrupole moment Q (Stone, IAEA, INDC(NDS)-0833, 2021). A site's number counts its element's sites in the structure's order.", "The gradients are those of the magnetic state, whose order, uneven filling of the orbitals or slight distortion can give a site a gradient or an asymmetry that the structure's symmetry forbids. Where it makes a site's atoms differ, the largest is given. An NQR line leaves out the hyperfine field of that order, which would split it.", "The remaining notes are on the crystal's structure and ground state.", "r²SCAN can give a metal moments that are too large, or that the real one lacks, and can choose the wrong order."], "caution": "Some of these results are doubtful; see the notes after them.", "values": {"sites": {"Sc": {"Vzz_1e21_V_per_m2": -0.22, "asymmetry": 0.0, "Vzz_axis": "along c", "isotope": "45Sc", "quadrupole_coupling_size_MHz": 1.16, "highest_NQR_line_MHz": 0.249}, "Mn": {"Vzz_1e21_V_per_m2": -0.09, "asymmetry": 0.0, "isotope": "55Mn", "quadrupole_coupling_size_MHz": 0.727, "highest_NQR_line_MHz": 0.218}, "Pd1": {"Vzz_1e21_V_per_m2": -9.31, "asymmetry": 0.0, "isotope": "105Pd", "quadrupole_coupling_size_MHz": 149, "highest_NQR_line_MHz": 44.6}, "Pd2": {"Vzz_1e21_V_per_m2": -2.32, "asymmetry": 0.0, "isotope": "105Pd", "quadrupole_coupling_size_MHz": 37.0, "highest_NQR_line_MHz": 11.1}, "Pd3": {"Vzz_1e21_V_per_m2": -5.49, "asymmetry": 0.18, "isotope": "105Pd", "quadrupole_coupling_size_MHz": 87.6, "highest_NQR_line_MHz": 26.1}}}, "structure": {"cell": {"a": 3.939, "c": 7.883}, "sites": [["Sc", "1a", 0, 0, 0], ["Mn", "1b", 0, 0, 0.5], ["Pd", "1c", 0.5, 0.5, 0], ["Pd", "1d", 0.5, 0.5, 0.5], ["Pd", "4i", 0, 0.5, 0.2539]], "relaxed_in": "r²SCAN", "starting_structure": "a calculated one from the Alexandria database"}, "ground_state": {"method": "r²SCAN", "program": "our DFT code", "energy_above_hull_meV_per_atom": 10, "magnetic_order": "antiferromagnetic", "kind_of_order_is_decided_in_this_method": false}, "notes_on_the_results": {"notes": ["At Sc, a coarser mesh of k-points changes the gradient by 7%.", "The gradient at Pd1, Pd2 and Pd3 is what is left of large parts that cancel. In our repeats of gradients over 0.3 × 10²¹ V/m² that passed our other checks, our DFT code's and VASP's sizes differed by over a quarter at 3 of 36 sites of Pd and 12 of 55 of Pt.", "At Mn, Pd1, Pd2 and Pd3, a coarser mesh of k-points may change the gradient by up to a quarter, or by 0.04 × 10²¹ V/m² where it is small.", "The remaining notes are on the crystal's structure and ground state.", "The magnetic order is undecided, since the lowest states are too close to rank with confidence."]}, "run_times": {"this_property": ["Our DFT code, r²SCAN single point with electric field gradients, 2 runs (16 atoms, spin-polarised): 33 s (392 k-points) and 41 s (768 k-points) on 16 vCPUs (AMD EPYC)."]}}